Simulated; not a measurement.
{"formula": "Ti3W", "space_group": "P2_1/m", "property": "plasma frequency and Fermi velocity", "method": {"name": "r²SCAN", "program": "The DFT code and BoltzTraP2 26.3.1", "known_error": "In our tests on 28 metals, its plasma frequencies missed the measured ones by 13% in the median and were mostly too high, most of all in the magnets Fe and FeSn, at 1.7 and 2.6 times the measured."}, "notes": ["BoltzTraP2 interpolated the bands from 1150 irreducible k-points. The sums over the Fermi surface are at 300 K, without spin–orbit coupling. The plasma frequency is Drude's, unscreened. All electrons are taken to have one mean free path λ, which isn't calculated. Correlations that make electrons heavier are left out."], "structure": {"cell": {"a": 6.652, "b": 3.165, "c": 7.103, "beta": 115.94}, "sites": [["Ti", "2e", 0.0213, 0.25, 0.3516], ["Ti", "2e", 0.5862, 0.25, 0.3794], ["Ti", "2e", 0.7994, 0.25, 0.8746], ["W", "2e", 0.3278, 0.25, 0.8862]], "relaxed_in": "r²SCAN", "starting_structure": "a calculated one from the Alexandria database"}, "values": {"plasma_frequency_eV": 3.9, "rms_fermi_velocity_1e5_m_per_s": 2.61, "resistivity_times_mean_free_path_1e-16_ohm_m2": 9.13, "lowest_plasma_frequency_eV": 2.93, "highest_plasma_frequency_eV": 5.03, "resistivity_times_mean_free_path_along_best_axis_1e-16_ohm_m2": 5.5, "resistivity_times_mean_free_path_along_worst_axis_1e-16_ohm_m2": 15.5}, "ground_state": {"method": "r²SCAN", "program": "dft", "energy_above_hull_meV_per_atom": 69, "magnetic_order": "none"}, "notes_on_the_results": {"notes": ["The plasma frequency is 5.03 eV along b, 3.42 at 3° from the normal to the bc plane and 2.93 at 3° from c, with a root mean square of 3.90.", "The resistivity times λ is 5.50 × 10⁻¹⁶ Ω m² along b, 12.1 at 12° from the normal to the bc plane and 15.5 at 12° from c, with a harmonic mean of 9.13."]}, "run_times": {"this_property": ["r²SCAN single point with band energies, 5 runs (8 atoms, 336 k-points): from 8 s (bands at 160 k-points) to 15 s (bands at 1,150 k-points) on 16 vCPUs (AMD EPYC), summing to 55 s.", "BoltzTraP2, band interpolation and Boltzmann transport, 3 runs (8 atoms): from 4 s (12 bands, 160 irreducible k-points) to 7 s (11 bands, 1,150 irreducible k-points) on 4 vCPUs (Intel Xeon), summing to 16 s.", "Together these used 16 vCPU-minutes."]}}